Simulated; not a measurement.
{"formula": "SnHPO4", "space_group": "P2_1/c", "property": "point defect", "of": {"defect": "P vacancy"}, "method": {"name": "r²SCAN+rVV10 supercell at one k-point, searched from several starting structures in PBEsol, corrected for its size, and set against HSE06's band edges", "program": "VASP 6.6.1, with our DFT code for the band edges and the permittivity, and pydefect 0.10.1 for the correction"}, "notes": ["Charges from +3 to −5 were calculated, in a supercell of 112 atoms whose images lie 10.1 Å apart. There, at one mean-value k-point, away from Γ, VASP relaxed 70 defect structures with PBEsol, and then, with r²SCAN+rVV10, the best at each charge that the defect held. A relaxation stops, often at its first step in the second functional, once it is predicted to gain under 4 meV more in the first or 8 meV in the second, and that gain is counted. One that runs out of steps may have up to 50 meV left. The size correction (after Kumagai and Oba) uses a static permittivity of 10 to 44 by axis.", "Only the nearest neighbours are listed, so longer bonds may be left out.", "The remaining notes are on the crystal's structure and ground state.", "The gap in r²SCAN+rVV10 is typically 20 to 30% too narrow, by our tests."], "caution": "Some of these results are doubtful; see the notes after them.", "values": {"stable_charges": null, "transition_levels": null, "formation_energy_with_fermi_level_at_valence_band_top_eV": null, "formation_energy_with_fermi_level_in_mid_gap_eV": null}, "structure": {"cell": {"a": 4.595, "b": 13.431, "c": 5.753, "beta": 98.37}, "sites": [["Sn", "4e", 0.0609, 0.1552, 0.119], ["H", "4e", 0.4118, 0.0131, 0.7093], ["P", "4e", 0.4184, 0.6506, 0.9251], ["O", "4e", 0.186, 0.7183, 0.7864], ["O", "4e", 0.3127, 0.2135, 0.4658], ["O", "4e", 0.3039, 0.59, 0.1151], ["O", "4e", 0.4878, 0.0805, 0.7699]], "relaxed_in": "r²SCAN+rVV10", "starting_structure": "a measured one from the Crystallography Open Database"}, "ground_state": {"method": "r²SCAN+rVV10", "program": "our DFT code", "energy_above_hull_meV_per_atom": 0, "magnetic_order": "none"}, "notes_on_the_results": {"notes": ["The band edges are HSE06's, by our DFT code, 4.5 eV apart. Aligned by the mean electrostatic potential, HSE06's valence-band top lies 0.41 eV below r²SCAN+rVV10's, and its conduction-band bottom 0.34 eV above r²SCAN+rVV10's, whose gap is 3.70 eV with the supercell's settings. These values leave out spin–orbit coupling, which narrows the ground state's gap by 0.03 eV. Unless it is said below, a deep level stays put while those edges move, so its depth changes by that edge's shift.", "The defect's levels aren't settled, since at a charge of +3, +1 and −3 the whole cell rearranged. Started from the same rearrangement, the perfect supercell gains nothing that matters in PBEsol, so the rearrangement is the defect's own, and reaches too far for this cell.", "The study goes on without counting those runs of the defect, so none of the numbers below is settled. As the Fermi level rises through the gap, the defect's charge goes from 0 to −1, then −2, then −5. (0/−1) lies 0.93 eV above the valence-band top and 3.52 eV below the conduction-band bottom. (−1/−2) lies 1.71 eV above the valence-band top and 2.74 eV below the conduction-band bottom. (−2/−5) lies 2.44 eV above the valence-band top and 2.01 eV below the conduction-band bottom. It takes more than one electron at once (negative U), and there the charge −3 lies 1.44 eV higher and −4 lies 0.40 eV higher.", "At a charge of −5, one H atom nearby moves 1.8 Å, and then has 1 O at 0.99 Å, and 5 atoms have between them formed 3 O–Sn bonds of 2.08 to 2.39 Å. At a charge of −2, with one unpaired electron and 51% of the atoms' spin on one Sn, one Sn atom nearby moves 2.3 Å towards the site, and then has 4 O at 2.03 to 2.30 Å, and 8 atoms have between them formed 1 H–O bond of 1.02 Å and 4 O–Sn bonds of 1.93 to 2.12 Å. At a charge of −1, one H atom nearby moves 1.9 Å, and then has 1 O at 1.00 Å, while one other H atom moves 1.0 Å, and 11 atoms have between them formed 1 H–O bond of 1.00 Å and 5 O–Sn bonds of 1.95 to 2.33 Å. At a charge of 0, with one unpaired electron and 49% of the atoms' spin on one Sn, one Sn atom nearby moves 1.9 Å towards the site, and then has 4 O at 2.03 to 2.45 Å, while one other Sn atom moves 1.4 Å towards the site, and 11 atoms have between them formed 1 H–O bond of 1.04 Å and 5 O–Sn bonds of 1.96 to 2.40 Å.", "Formation energy, not settled: 4.65 eV with the Fermi level in mid-gap (6.46 eV at the valence-band top and −5.83 eV at the conduction-band bottom), with a chemical potential, counted from the element at 0 K, of −1.21 eV for P, in equilibrium with solid Sn₃(PO₄)₂ from the Materials Project, solid SnPO₄ (structure by analogy) and solid Sn(PO₄)(OH) (structure by analogy). By these energies the crystal can't form from H₂ and O₂ at 1000 K and 1 bar (−0.71 eV for H and −1.10 eV for O), so the growth that needs the least of those gases is taken, whether or not it is the best. Under the conditions that favour it least, it costs 0.90 eV more. Where the energy is below zero, the defect would form until it had moved the Fermi level.", "At a charge of −4 the defect can capture an electron from the conduction-band bottom, which frees 2.41 eV. Its luminescence isn't settled, since its levels aren't, so these numbers are only for information. The atoms then move, by 19.7 amu^½ Å in mass-weighted distance, and give 1.80 eV to phonons, so the emission peaks at 0.60 eV. Of that relaxation, 0.42 eV is the correction for the cell's size, mostly for the ions' polarisation beyond it. The motion and its forces are only those within the cell. By the forces that set off that motion, the phonons' mean energy is 64 meV, and so the Huang–Rhys factor is 28. That makes the band 0.80 eV wide at half its height in the cold, and 0.87 eV at 300 K. The two states' parabolas cross 0.05 eV up, which is the classical barrier to capture without light. Any error in HSE06's gap passes into these energies. This capture is at the level (−4/−5), 2.04 eV above the valence-band top and 2.41 eV below the conduction-band bottom. That isn't among the levels above, since the state at a charge of −4 misses being stable by 0.40 eV where it comes nearest. In that state, with one unpaired electron and 68% of the atoms' spin on one Sn and one O, one Sn atom nearby moves 2.0 Å towards the site, and then has 4 O at 1.96 to 2.26 Å, and 6 atoms have between them formed 4 O–Sn bonds of 2.11 to 2.26 Å.", "At a charge of +3, +1 and −3 at least one starting structure didn't settle, or rearranged the whole cell, and is left out. At the higher charges, the vacancy's holes can bond the anions around it in many ways. So further starting structures brought those anions together, or moved one towards the empty site. The most promising new structures, if any, were also relaxed in r²SCAN+rVV10, and count where it finds them clearly lower. A still lower one isn't ruled out. At a charge of −5 the correction for the cell's size is 2.1 eV. It takes the charge as a point, and hasn't been tested here at so high a charge, so what rests on that state is less sure than usual.", "These further numbers aren't settled. States at a charge of +3, +1 and −3 aren't counted, since the whole cell rearranged. If they are counted, then by r²SCAN+rVV10's own states, at +3, +2, +1, 0, −1, −2, −3, −4 and −5, (+3/−1) lies 1.36 eV above the valence-band top, (−2/−3) lies 2.04 eV above the valence-band top, (−3/−5) lies 1.81 eV below the conduction-band bottom and the uncounted state at a charge of +1 misses being stable by 1.75 eV. The formation energy in mid-gap is then 4.47 eV, under the conditions of growth that favour the defect most."], "on_the_method": {"known_error": "This sort of defect wasn't checked systematically, but donors' levels deeper than 0.1 eV were 0.4 eV from measured ones on average, and anion vacancies' 0.6 eV; formation energies were 0.5 eV off for Schottky and Frenkel pairs, nearly all in halides, and a like calculation of neutral oxygen vacancies was 0.8 eV off."}}, "run_times": {"this_property": ["Our DFT code, r²SCAN single point (28 atoms, 30 k-points): 19 s on 4 vCPUs (AMD EPYC).", "Our DFT code, r²SCAN single point (28 atoms, 112 k-points): 16 s on 16 vCPUs (AMD EPYC).", "Our DFT code, r²SCAN single point with band energies, 2 runs (28 atoms, 30 k-points): 16 s (bands at 72 k-points) and 17 s (bands at 17 k-points) on 16 vCPUs.", "Our DFT code, HSE06 single point (28 atoms, 16 k-points): 72 s on 16 vCPUs (AMD EPYC).", "Our DFT code, r²SCAN single point with band energies (28 atoms, 72 k-points, bands at 4 k-points): 16 s on 16 vCPUs (AMD EPYC).", "Our DFT code, r²SCAN DFPT Γ-point phonons, permittivity and Born charges with their ground state (28 atoms, 30 k-points, further k-points of its own for the field's response): 73 s on 16 vCPUs (AMD EPYC).", "pydefect, finite-size charge corrections, 99 runs: 2 to 4 s each on 4 vCPUs, summing to 4.7 min.", "Its runs, timed or not, include those on the perfect crystal, and any on an element, but not those behind its hull of competing phases."]}}